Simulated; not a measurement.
{"formula": "Sr2NiRuO6", "space_group": "I4/m", "property": "magnetic ground state among collinear orders", "method": {"name": "r²SCAN+U (U = 2.4 eV on Ni)", "program": "dft", "known_error": "On oxides and halides with a U in our tests, it told rightly whether a magnet has a net moment or is an antiferromagnet in 158 of 184, missed measured ordered moments by 0.3 μB on average, and gave an order to 10 of 11 that really have none. Its competing phases and elements may have used any of our builds. Put on one zero, their energies agreed within 0.13 meV per atom in nine of ten, but about one magnetic run in fifty ended in another state."}, "notes": ["The moments are spins alone, and a site's is that within a sphere whose radius is about 0.4 of its atom's shortest bond. That holds only a third to three quarters of a 4d or 5d ion's spin.", "A label such as O1 counts that element's sites, in the structure's order.", "The polarisation is averaged over about 0.1 eV."], "caution": "Some of these results are doubtful; see the notes after them.", "structure": {"cell": {"a": 5.502, "c": 7.936}, "sites": [["Sr", "4d", 0, 0.5, 0.25], ["Ni", "2a", 0, 0, 0], ["Ru", "2b", 0, 0, 0.5], ["O", "4e", 0, 0, 0.2575], ["O", "8h", 0.2231, 0.2917, 0]], "relaxed_in": "r²SCAN+U (U = 2.4 eV on Ni)", "starting_structure": "a calculated one from the Alexandria database"}, "values": {"magnetic_order": "ferromagnetic", "kind_of_order_is_decided_in_this_method": true, "net_moment_μB_per_formula_unit": 4.0, "magnetisation_T": 0.39, "site_moments_μB": {"Ni": 1.72, "Ru": 1.11, "O1": 0.11, "O2": 0.1}, "spin_polarisation_at_fermi_level_percent": 100, "whole_band_gap_of_the_insulating_spin_eV": 1.28, "list_of_orders": [{"order": "parallel spins", "energy_meV_per_magnetic_atom": 0}, {"order": "spins opposed in 1/4 of the Ni–Ru pairs at 3.89 Å and none at 3.97 Å", "energy_meV_per_magnetic_atom": 12.4}, {"order": "spins opposed in half of the Ni–Ru pairs at 3.89 Å and half at 3.97 Å", "energy_meV_per_magnetic_atom": 30}, {"order": "spins opposed in half of the Ni–Ru pairs at 3.89 Å and none at 3.97 Å", "energy_meV_per_magnetic_atom": 33}, {"order": "Ni opposed to Ru (spins opposed in all of the Ni–Ru pairs at 3.89 Å and all at 3.97 Å)", "energy_meV_per_magnetic_atom": 52}]}, "ground_state": {"method": "r²SCAN+U", "program": "dft", "energy_above_hull_meV_per_atom": 8}, "notes_on_the_results": {"notes": ["By their coarse meshes of k-points, the list's energies can be several meV off.", "The pairs that O bridges at over 140° are Ni–O–Ru at 3.89 Å (164°) and 3.97 Å (180°).", "This is the lowest state found from 13 collinear starts. The list's distances and energies, per Ni or Ru atom, are from rougher runs with fewer k-points, on the structure relaxed from parallel spins. With the two compared states relaxed and with the full k-points, the best other state of short period (spins opposed in half of the pairs at 3.89 Å and half at 3.97 Å) lies 24 meV per Ni or Ru atom higher. An order that turns over less often, as with two layers up and two down, or unevenly, as with one spin in four, lies closer to parallel spins, at +11.1 meV per Ni or Ru atom with the full k-points, but isn't counted as the best other state. The list leaves out further states, from +38 up.", "The Ru ions lie on a symmetry axis and, by a rough count from the net moment, may have their d level partly filled. Uniform strains that split it led to no clearly lower state, but no run started from a Jahn–Teller distortion that alternates from ion to ion. So r²SCAN+U could have missed a gap that needs such a distortion, or an order of the orbitals or charges.", "The electrons with a U may settle in several states, and this is the lowest that a search found in this cell.", "It is a half-metal, with its gap in the minority spin.", "The crystal comes out as a metal with its U, which suits insulators: a U favours moments, and an order of charges or orbitals that would open a gap can be missed.", "The ground state leaves out spin–orbit coupling, which is strong on Ru, and can change or remove the moments, and with them the order and any gap."]}}